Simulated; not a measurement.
{"formula": "Gd3CuGeS7", "space_group": "P6_3", "property": "orbital make-up of the electronic states", "method": {"name": "r²SCAN, with Löwdin's projections of the states", "program": "our DFT code", "known_error": "In our tests on 61 crystals, our DFT code and VASP agreed within 0.05 eV on a centre and 1 point on a share nine times in ten, but another choice of orbitals often changes a share by 10 to 60% of itself, and typically moves a centre by 0.1 eV, or by 0.3 for an early metal's d and 0.7 for a metal's p."}, "notes": ["Our DFT code projects the states on free atoms' orbitals, made orthogonal by Löwdin's method, and our own script averages over energy, so counts and shares are approximate.", "A shell's centre is the mean energy of the middle 80% of its filled states, over all its element's atoms, and its marks are the means around their 10% and 90% points. Its count includes its share of the bonds, so a formally empty shell has one too.", "r²SCAN puts Gd's filled 4f states about 3 eV too high, and its empty ones too low.", "Energies are from the valence-band top, and states are counted down to −12 eV, or −17 for Gd 5d, Ge 4s, Ge 4p and S 3p. A shell may have gaps between its marks, so its centre is a mean and needn't be a level. Weight in a distant band can pull a mark far out, and the centre too.", "The shares of the highest filled and the lowest empty state are means over any states that are degenerate with them. Those within 0.3 eV can differ, since a flatter band nearby can outweigh that state.", "The rest of the states lies in shells that aren't named, such as most elements' outer s, or in no orbital, as between the atoms. Most metals' empty p shells aren't projected on, so their neighbours' counts and shares take in part of that weight.", "The d shell of Gd is wide enough to take in part of the neighbours' states, so its weight in the filled states can be too high.", "These states are calculated without spin–orbit coupling, which would split Gd 4f.", "The remaining notes are on the crystal's structure and ground state.", "The gap in r²SCAN is typically 20 to 30% too narrow, by our tests.", "r²SCAN can choose the wrong magnetic order, or give one to a crystal that really has none."], "caution": "The crystal's structure or ground state is in some doubt; see the notes after the results.", "structure": {"cell": {"a": 9.96, "c": 5.824}, "sites": [["Gd", "6c", 0.1315, 0.3573, 0], ["Cu", "2a", 0, 0, 0.0496], ["Ge", "2b", "1/3", "2/3", 0.417], ["S", "2b", "1/3", "2/3", 0.7921], ["S", "6c", 0.0961, 0.2555, 0.533], ["S", "6c", 0.1008, 0.58, 0.2601]], "relaxed_in": "r²SCAN", "starting_structure": "a calculated one from the Materials Project"}, "values": {"filled_shells": {"Gd 5d": {"electrons_per_atom": 1.8, "centre_eV": null, "lower_mark_eV": null, "upper_mark_eV": -1.0}, "Gd 4f": {"electrons_per_atom": 7.1, "centre_eV": -4.79, "lower_mark_eV": -4.9, "upper_mark_eV": -4.7}, "Cu 3d": {"electrons_per_atom": 9.7, "centre_eV": -1.77, "lower_mark_eV": -3.4, "upper_mark_eV": -0.4}, "Ge 4s": {"electrons_per_atom": 1.2, "centre_eV": -10.36, "lower_mark_eV": -14.5, "upper_mark_eV": -6.4}, "Ge 4p": {"electrons_per_atom": 2.2, "centre_eV": null, "lower_mark_eV": null, "upper_mark_eV": -2.8}, "S 3p": {"electrons_per_atom": 4.7, "centre_eV": -2.69, "lower_mark_eV": -4.8, "upper_mark_eV": -0.9}}, "shares_within_0.3_eV_of_the_valence_band_top_percent": {"S 3p": 58, "Cu 3d": 31, "Gd 5d": 7, "Gd 4f": 2, "the rest": 3}, "shares_within_0.3_eV_of_the_conduction_band_bottom_percent": {"Gd 4f": 79, "Gd 5d": 10, "S 3p": 4, "Ge 4s": 3, "the rest": 4}, "shares_of_the_highest_filled_state_percent": {"S 3p": 64, "Cu 3d": 27, "Gd 5d": 4, "Gd 4f": 2, "the rest": 2}, "shares_of_the_lowest_empty_state_percent": {"Gd 4f": 41, "S 3p": 18, "Ge 4s": 16, "Gd 5d": 12, "Ge 4p": 1, "the rest": 11}, "other_spins_edge_below_the_valence_band_top_eV": 0.04, "other_spins_edge_above_the_conduction_band_bottom_eV": 0.01, "top_and_bottom_have_opposite_spins": true}, "ground_state": {"method": "r²SCAN", "program": "our DFT code", "energy_above_hull_meV_per_atom": 0, "magnetic_order": "ferrimagnetic", "kind_of_order_is_decided_in_this_method": false}, "notes_on_the_results": {"notes": ["Part of Gd 5d lies far down, among the s bands, which pull its lower mark down to −12.3 eV, and can pull its centre too, which comes out at −3.81 eV, so neither is given as a value.", "Part of Ge 4p lies far down, among the s bands, which pull its lower mark down to −12.9 eV, and can pull its centre too, which comes out at −6.84 eV, so neither is given as a value.", "The remaining notes are on the crystal's structure and ground state.", "The magnetic order is undecided, since the lowest states are too close to rank with confidence."]}, "run_times": {"this_property": ["Our DFT code, r²SCAN single point with density of states (24 atoms, 45 k-points, 490-point k-mesh for the density of states, spin-polarised): 7.7 min on 16 vCPUs (AMD EPYC)."]}}